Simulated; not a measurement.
{"formula": "Sr6N2Po3", "space_group": "I4/mmm", "property": "relaxed structure and formation energy", "method": {"name": "r²SCAN+rVV10", "program": "our DFT code", "known_error": "On compounds with a large volume per atom in our tests, it missed measured formation enthalpies by 0.06 eV per atom and volumes by 1.7% on average."}, "notes": ["A learned potential took the relaxation's first steps, and DFT finished it. No distortion of lower symmetry was looked for, except any that an order of spins or orbitals brings, so the crystal may be unstable against one.", "The values with spin–orbit coupling rest on a further run, with no atom moved. All the others leave it out. In our tests on six compounds, our DFT code and VASP differed by 0.01 eV per atom on average in the coupling's effect on the formation energy.", "The hull is built from a list of measured and predicted phases of these elements, in the same method. Most of those were relaxed by a learned potential and then loosely by DFT, which in a few left the potential's cell as it was.", "Without spin–orbit coupling, which lowers free atoms of Tl, Pb, Bi and Po, the cohesive energy is too high.", "The density takes Po's mass number as 209.", "A label such as Sr1 counts that element's sites, in the structure's order.", "Our list of phases has no other structure of this formula, so none was compared.", "Nearly all the compounds of Po from which the hull is built are copies of like elements' compounds, so a missing competing phase is likelier than usual.", "Polonium has no stable isotope, so this crystal is radioactive.", "With spin–orbit coupling a gap in r²SCAN+rVV10 is usually too narrow, so it needn't be nearer the real one than the gap without."], "caution": "Some of these results are doubtful; see the notes after them.", "values": {"formation_energy_eV_per_atom": -1.312, "energy_above_hull_meV_per_atom": 0, "cohesive_energy_eV_per_atom": 3.91, "band_gap_eV": 0.9, "gap_is_direct": true, "least_direct_gap_eV": 0.9, "density_g_per_cm3": 5.62, "volume_Å3_per_atom": 31.74, "magnetic_order": "none", "formation_energy_with_spin_orbit_eV_per_atom": -1.252, "band_gap_with_spin_orbit_eV": 0.8, "least_direct_gap_with_spin_orbit_eV": 0.8, "dimensions_of_bonding": 3, "is_polar": false, "nearest_neighbours_Å": {"Sr–N": 2.35, "Sr–Po": 3.45}, "neighbours": {"Sr1": "1 N at 2.35 Å and 5 Po (1 at 3.52 and 4 at 3.59 Å)", "Sr2": "2 N at 2.58 Å (157° apart), 4 Po (2 at 3.45 and 2 at 3.60 Å) and 4 Sr at 3.58 Å", "N": "5 Sr (1 at 2.35 and 4 at 2.58 Å) [NSr₅ square pyramid]", "Po1": "8 Sr at 3.45 Å [distorted cube]", "Po2": "9 Sr (1 at 3.52, 4 at 3.59 and 4 at 3.60 Å)"}, "lowest_mixture_of_other_formulas": [{"formula": "SrPo", "space_group": "Fm-3m", "share_of_atoms": 0.545, "formation_energy_eV_per_atom": -1.764}, {"formula": "Sr2N", "space_group": "R-3m", "share_of_atoms": 0.273, "formation_energy_eV_per_atom": -0.724, "structure_is_from": "the Materials Project"}, {"formula": "SrN", "space_group": "C2/m", "share_of_atoms": 0.182, "formation_energy_eV_per_atom": -0.737, "structure_is_from": "the Materials Project"}], "energy_above_that_mixture_meV_per_atom": -19}, "structure": {"cell": {"a": 5.062, "c": 27.248}, "sites": [["Sr", "4e", 0, 0, 0.3092], ["Sr", "8g", 0, 0.5, 0.086], ["N", "4e", 0, 0, 0.3954], ["Po", "2a", 0, 0, 0], ["Po", "4e", 0, 0, 0.1801]], "relaxed_in": "r²SCAN+rVV10", "before_relaxation": {"source": "a guess, made by putting other elements into another crystal's structure, with its cell estimated from like compounds, by learned potentials and a fit to DFT's volumes", "space_group": "I4/mmm", "cell": {"a": 5.105, "c": 27.149}, "sites": [["Sr", "4e", 0, 0, 0.3098], ["Sr", "8g", 0, 0.5, 0.0858], ["N", "4e", 0, 0, 0.3968], ["Po", "2a", 0, 0, 0], ["Po", "4e", 0, 0, 0.1792]]}}, "notes_on_the_results": {"notes": ["The formation energy is relative to fcc Sr (ferromagnetic in r²SCAN+rVV10, unlike the real metal; the moments lower that metal by about 8 meV per Sr atom), N₂ molecules and simple cubic Po.", "The relaxed crystal is itself among the listed phases, one built by analogy with a form of Sr₆N₂Te₃.", "No moments survive from a start with parallel spins.", "The band gap is direct, at Γ. The valence bands are as high at the zone-boundary point k = (0, 0, 1), to within 0.01 eV. Here k is in the reciprocal axes of the conventional cell.", "Spin–orbit coupling changes the gap by at most a third, and on average narrows the direct gaps by under a third of the least one, so the bands are taken not to be inverted by it.", "Spin–orbit coupling narrows the gap in r²SCAN+rVV10 little, if at all. In our tests on such compounds of Pb, Bi or Po, that gap was typically 20 to 30% narrower than HSE06's, which may itself be too wide."]}, "run_times": {"relaxation_and_ground_state": ["The learned potential PET-MAD, first guess at the structure, which DFT may not use (11 atoms): 8 s on 4 vCPUs (AMD EPYC).", "Our DFT code, r²SCAN+rVV10 single point, 3 runs (11 atoms): from 40 s (49 k-points) to 69 s (25 k-points, spin-polarised) on 4 vCPUs (Intel Xeon), summing to 2.7 min.", "Our DFT code, r²SCAN+rVV10 relaxation (11 atoms, 64 k-points, 8 steps): 58 s on 16 vCPUs (Intel Xeon).", "Our DFT code, r²SCAN+rVV10 single point with band energies (11 atoms, 72 k-points, bands at 56 k-points): 17 s on 16 vCPUs (Intel Xeon).", "Our DFT code, r²SCAN+rVV10 single point with band energies, 2 runs (11 atoms, 72 k-points): 43 s (bands at 16 k-points) and 52 s (bands at 12 k-points) on 4 vCPUs (Intel Xeon).", "Our DFT code, r²SCAN+rVV10+SOC single point with band energies, 2 runs (11 atoms, 49 k-points): 92 s (bands at 8 k-points) and 2.1 min (with a search for the band edges over many further k-points) on 16 vCPUs.", "Together these used 96 vCPU-minutes."]}}